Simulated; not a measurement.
{"layers_of": "CH3", "formula": "CH3", "series": "Only the coverage changes.", "face": "Ir(211)", "about": "Part of a network of reactions for the thermal atomic layer deposition of Ir on itself. The slab was cut from the crystal at rev-vdW-DF2's lattice (a = 3.859 Å), and is 8.5 Å thick, with its lowest 50% of atoms held. It has (111) terraces three atoms wide, between (100) steps. In rev-vdW-DF2's tests of this slab with Cl, CO and an adatom, a finer k-mesh than the energies' moved an energy of adsorption by up to 0.008 eV (0.4%), a wider cell (where the site was the same) by 0.009 eV (0.5%), and more held layers by 0.02 eV (1.2%), where the percentages are of those energies' mean size.", "method": "Plane-wave PAW DFT in our DFT code. rev-vdW-DF2 made the structures and vibrations, from starts that learned potentials proposed, and r²SCAN+rVV10, optB88-vdW and RPBE are single points on those structures. optB88-vdW is close kin to rev-vdW-DF2, so their agreement shows little. RPBE has no dispersion, so it binds large fragments too weakly, to the slab and to each other. A star marks what is adsorbed. Energies are electronic, with no zero-point energy unless they say so. PET-MAD ran with D3 dispersion. The slab is Ir72, with its lowest 36 atoms held, in a cell of 1.09 nm² by 25 Å, with a dipole correction. Its k-mesh is 2×2 shifted for structures and 3×3 shifted for energies, which are extrapolated from a Gaussian smearing of 0.2 eV. Each energy had a search for lower electronic states. rev-vdW-DF2's also tested for a magnet, and the other methods have spin only where it found one. Each layer is the lowest that was found with every copy whole and touching the slab, and with no atom of the slab over about 1.8 Å from its site. It has to repeat with the cell, so an order that doesn't fit is missed. Copies may not come within bonding distance, of about 1.25 single bonds, except by metal, Si or B atoms, or as bare P. Nothing here tests a layer against breaking up, or against a compound of the film.", "known_errors": ["Against 9 binding energies of H, O and small molecules on Ru, Rh and Ir, derived from measurements, the mean absolute error was 0.33 eV (29% of the mean size) in rev-vdW-DF2, 0.49 (43%) in r²SCAN+rVV10, 0.33 (29%) in optB88-vdW and 0.29 (25%) in RPBE. In rev-vdW-DF2, all of them were too strong. RPBE's error is mostly that of NH₃ and two alkanes, which it binds too weakly or not at all. In rev-vdW-DF2, 7 differences between them of over 0.2 eV (0.61 on average) were 25% off, and 100% had the right sign. So rev-vdW-DF2 missed our pass mark (0.2 eV and 25%, with differences under 50% off and 85% right in sign). Trends between faces are barely tested. No measured case had a halogen, a precursor or a large ligand, or was on Mo or a compound.", "Against the 7 densest layers seen in vacuum on Ru and Rh, the mean absolute error was 0.10 of a layer (17% of the mean size) in rev-vdW-DF2, 0.14 (23%) in r²SCAN+rVV10, 0.10 (17%) in optB88-vdW and 0.08 (14%) in RPBE. Ours end where one more molecule binds by under 30 kT, partly at assumed temperatures, and Cl's and Br's were 56% and 31% too dense in rev-vdW-DF2, though slow sticking may limit the measured ones. Against 2 measured falls of binding with coverage on Ru, the mean absolute error was 0.18 eV (41% of the mean size) in rev-vdW-DF2, 0.15 (34%) in r²SCAN+rVV10, 0.18 (40%) in optB88-vdW and 0.07 (16%) in RPBE. So rev-vdW-DF2 met our pass mark (20% in the layers, and 0.2 eV and 50% in the falls). No measured case was of a large ligand, or on Mo or a compound.", "For 42 random fragments and faces, a search twice as long from another seed differed by 0.010 eV a copy on average over 216 counts (4% of their mean change with coverage), and 0.24 at worst, where no atom of the slab had moved by over 0.8 Å. Where one had, it was 0.037 eV a copy on average over 69 counts (11% of their mean change with coverage), and 0.23 at worst.", "In 54 random cases with no spin in the narrower cells, VASP's r²SCAN+rVV10 gave the changes in a copy's mean energy with coverage within 0.011 eV of this program's on average (2.4% of their mean size), and 0.05 eV at worst."], "search": "At each count the learned potential PET-MAD began 80 to 96 relaxations, of ordered and random arrangements and of changes to the lowest. Another learned potential also ranked the lowest, with short anneals. DFT relaxed up to 4 of each count, and a lower one may exist.", "reaction": "CH3(g) → CH3*", "how_to_read": "A further copy's energy is the mean for those added since the row before. Structures have z from the clean slab's highest atom, and leave out H. Distances between copies leave out H. Only the last listed copy vibrates, with everything else still, and it needn't be a typical one.", "clean_face_in_rev-vdW-DF2": {"sides_Å": [[10.57, 0.0], [-2.11, 10.35]], "repeats_of_its_smallest_cell": 6, "work_function_eV": 5.53, "highest_atoms_Å": "Ir 5.99 0.87 -2.24; Ir 5.99 9.50 -2.24; Ir 3.88 2.59 -2.25; Ir 8.11 7.77 -2.24; Ir -0.35 6.05 -2.25; Ir 1.77 4.32 -2.24; Ir 0.00 8.63 -1.35; Ir 2.11 6.90 -1.35; Ir 0.00 0.00 -1.35; Ir 4.23 5.18 -1.35; Ir 6.34 3.45 -1.35; Ir 8.45 1.72 -1.35; Ir 2.45 9.48 -0.72; Ir 4.57 7.75 -0.72; Ir 2.45 0.85 -0.72; Ir 6.68 6.03 -0.72; Ir 8.79 4.30 -0.72; Ir 0.34 2.57 -0.72; Ir 4.87 1.65 0.00; Ir 6.98 -0.08 0.00; Ir 2.76 3.38 0.00; Ir 6.98 8.55 0.00; Ir -1.47 6.83 0.00; Ir 0.64 5.10 0.00"}, "layers": [{"copies": 1, "per_nm²": 0.9, "each_further_copy_eV": {"rev-vdW-DF2": -2.71, "r²SCAN+rVV10": -2.73, "optB88-vdW": -2.6, "RPBE": -2.18, "range": "0.55 eV, 22% of their mean size (0.13 eV without RPBE)", "signs": "agree"}, "in_rev-vdW-DF2": {"copies_by_their_bonds": {"C to 2 Ir; H to 1 Ir": 1}, "bonds_to_the_slab_Å": {"C–Ir": "2.10 to 2.35", "H–Ir": "1.87"}, "mean_bader_charge_e": -0.14, "work_function_eV": 5.17, "largest_move_of_a_slab_atom_Å": 0.06, "the_last_copy's_wavenumbers_cm-1": "101 219 281 475 664 728 1190 1294 1458 2089 2944 3028", "structure_Å": "C 8.11 8.07 1.77"}}, {"copies": 4, "per_nm²": 3.7, "each_further_copy_eV": {"rev-vdW-DF2": -2.55, "r²SCAN+rVV10": -2.53, "optB88-vdW": -2.49, "RPBE": -2.03, "range": "0.52 eV, 22% of their mean size (0.06 eV without RPBE)", "signs": "agree"}, "mean_of_all_copies_eV": {"rev-vdW-DF2": -2.59, "r²SCAN+rVV10": -2.58, "optB88-vdW": -2.52, "RPBE": -2.07}, "in_rev-vdW-DF2": {"copies_by_their_bonds": {"C to 2 Ir; H to 1 Ir": 2, "C to 1 Ir": 2}, "bonds_to_the_slab_Å": {"C–Ir": "2.09 to 2.37", "H–Ir": "1.90"}, "to_the_nearest_other_copy_Å": "3.89", "mean_bader_charge_e": -0.15, "work_function_eV": 4.64, "largest_move_of_a_slab_atom_Å": 0.06, "the_last_copy_is_bonded": "C to 1 Ir", "the_last_copy's_wavenumbers_cm-1": "89 101 152 492 668 706 1151 1359 1391 2916 3003 3021", "structure_Å": "C 8.10 8.07 1.78; C 3.88 2.90 1.78; C 1.28 5.79 1.93; C 7.62 0.62 1.93"}}, {"copies": 6, "per_nm²": 5.5, "each_further_copy_eV": {"rev-vdW-DF2": -2.09, "r²SCAN+rVV10": -2.0, "optB88-vdW": -2.08, "RPBE": -1.44, "range": "0.65 eV, 34% of their mean size (0.09 eV without RPBE)", "signs": "agree"}, "mean_of_all_copies_eV": {"rev-vdW-DF2": -2.42, "r²SCAN+rVV10": -2.39, "optB88-vdW": -2.37, "RPBE": -1.86}, "in_rev-vdW-DF2": {"copies_by_their_bonds": {"C to 1 Ir": 4, "C to 2 Ir; H to 1 Ir": 2}, "bonds_to_the_slab_Å": {"C–Ir": "2.08 to 2.38", "H–Ir": "1.91"}, "to_the_nearest_other_copy_Å": "3.62 to 3.77", "mean_bader_charge_e": -0.15, "work_function_eV": 4.6, "largest_move_of_a_slab_atom_Å": 0.12, "the_last_copy_is_bonded": "C to 1 Ir", "the_last_copy's_wavenumbers_cm-1": "116 141 167 480 750 753 1165 1386 1387 2926 3013 3023", "structure_Å": "C 3.09 4.01 2.04; C 7.32 9.19 2.04; C 6.33 0.95 1.78; C -0.01 6.13 1.78; C 2.09 0.36 1.44; C 6.31 5.54 1.44"}}, {"copies": 7, "per_nm²": 6.4, "each_further_copy_eV": {"rev-vdW-DF2": -2.11, "r²SCAN+rVV10": -2.03, "optB88-vdW": -2.09, "RPBE": -1.39, "range": "0.72 eV, 38% of their mean size (0.08 eV without RPBE)", "signs": "agree"}, "mean_of_all_copies_eV": {"rev-vdW-DF2": -2.38, "r²SCAN+rVV10": -2.34, "optB88-vdW": -2.33, "RPBE": -1.79}, "in_rev-vdW-DF2": {"copies_by_their_bonds": {"C to 1 Ir": 5, "C to 2 Ir; H to 1 Ir": 2}, "bonds_to_the_slab_Å": {"C–Ir": "2.08 to 2.39", "H–Ir": "1.90 to 1.91"}, "to_the_nearest_other_copy_Å": "3.37 to 3.68", "mean_bader_charge_e": -0.16, "work_function_eV": 4.62, "largest_move_of_a_slab_atom_Å": 0.13, "the_last_copy_is_bonded": "C to 1 Ir", "the_last_copy's_wavenumbers_cm-1": "128 143 213 486 750 762 1165 1386 1401 2923 3011 3034", "structure_Å": "C 3.19 3.84 2.07; C 2.08 0.32 1.43; C 0.07 6.22 1.75; C 7.29 9.20 2.04; C 4.16 7.24 1.42; C 6.20 0.82 1.81; C 8.30 3.82 1.41"}}, {"copies": 9, "per_nm²": 8.2, "each_further_copy_eV": {"rev-vdW-DF2": -1.9, "r²SCAN+rVV10": -1.8, "optB88-vdW": -1.93, "RPBE": -1.15, "range": "0.78 eV, 46% of their mean size (0.13 eV without RPBE)", "signs": "agree"}, "mean_of_all_copies_eV": {"rev-vdW-DF2": -2.27, "r²SCAN+rVV10": -2.22, "optB88-vdW": -2.24, "RPBE": -1.65}, "in_rev-vdW-DF2": {"copies_by_their_bonds": {"C to 1 Ir": 9}, "bonds_to_the_slab_Å": {"C–Ir": "2.08 to 2.13"}, "to_the_nearest_other_copy_Å": "3.11 to 3.40", "mean_bader_charge_e": -0.14, "work_function_eV": 4.86, "largest_move_of_a_slab_atom_Å": 0.16, "the_last_copy's_wavenumbers_cm-1": "150 185 222 475 716 752 1164 1377 1394 2937 3011 3057", "structure_Å": "C 5.96 5.93 1.41; C 5.40 2.46 1.92; C 9.14 6.85 2.19; C 7.95 9.70 1.65; C 2.29 2.73 2.07; C 1.54 5.77 1.86; C 4.91 10.12 2.18; C 1.89 9.13 1.41; C 8.73 3.58 1.40"}}, {"copies": 10, "per_nm²": 9.1, "each_further_copy_eV": {"rev-vdW-DF2": -1.46, "r²SCAN+rVV10": -1.38, "optB88-vdW": -1.4, "RPBE": -0.48, "range": "0.98 eV, 83% of their mean size (0.08 eV without RPBE)", "signs": "agree"}, "mean_of_all_copies_eV": {"rev-vdW-DF2": -2.19, "r²SCAN+rVV10": -2.13, "optB88-vdW": -2.16, "RPBE": -1.53}, "in_rev-vdW-DF2": {"copies_by_their_bonds": {"C to 1 Ir": 10}, "bonds_to_the_slab_Å": {"C–Ir": "2.08 to 2.13"}, "to_the_nearest_other_copy_Å": "2.94 to 3.26", "mean_bader_charge_e": -0.14, "work_function_eV": 4.84, "largest_move_of_a_slab_atom_Å": 0.16, "the_last_copy's_wavenumbers_cm-1": "204 263 343 491 656 709 1162 1365 1398 2932 3036 3071", "structure_Å": "C 8.53 6.14 2.05; C 1.96 0.41 1.39; C 4.89 10.42 2.18; C 1.00 5.82 2.02; C 2.12 8.91 1.39; C 4.65 6.85 1.32; C 10.02 2.48 1.33; C 5.84 2.84 1.62; C 2.90 3.42 2.17; C 7.62 9.05 2.01"}}, {"copies": 11, "per_nm²": 10.1, "each_further_copy_eV": {"rev-vdW-DF2": -0.87, "r²SCAN+rVV10": -0.83, "optB88-vdW": -0.8, "RPBE": 0.13, "range": "1.00 eV, 152% of their mean size (0.07 eV without RPBE)", "signs": "differ, but only by RPBE's"}, "mean_of_all_copies_eV": {"rev-vdW-DF2": -2.07, "r²SCAN+rVV10": -2.02, "optB88-vdW": -2.04, "RPBE": -1.38}, "in_rev-vdW-DF2": {"copies_by_their_bonds": {"C to 1 Ir": 11}, "bonds_to_the_slab_Å": {"C–Ir": "2.08 to 2.14"}, "to_the_nearest_other_copy_Å": "2.88 to 3.28", "mean_bader_charge_e": -0.14, "work_function_eV": 4.83, "largest_move_of_a_slab_atom_Å": 0.13, "the_last_copy's_wavenumbers_cm-1": "255 288 412 513 713 821 1182 1389 1397 2968 3065 3111", "structure_Å": "C 4.05 7.45 1.39; C 6.05 5.37 1.25; C 1.47 9.48 1.29; C 8.68 3.78 1.43; C 2.64 3.08 2.17; C 1.34 5.74 1.98; C 5.44 2.34 1.98; C 7.67 9.21 1.96; C 9.14 6.74 2.18; C 4.91 10.25 2.19; C 0.11 1.68 1.24"}}, {"copies": 12, "per_nm²": 11.0, "each_further_copy_eV": {"rev-vdW-DF2": -0.51, "r²SCAN+rVV10": -0.53, "optB88-vdW": -0.35, "RPBE": 0.51, "range": "1.04 eV, 219% of their mean size (0.18 eV without RPBE)", "signs": "differ, but only by RPBE's"}, "mean_of_all_copies_eV": {"rev-vdW-DF2": -1.94, "r²SCAN+rVV10": -1.89, "optB88-vdW": -1.9, "RPBE": -1.23}, "in_rev-vdW-DF2": {"copies_by_their_bonds": {"C to 1 Ir": 11, "C to 2 Ir; H to 1 Ir": 1}, "bonds_to_the_slab_Å": {"C–Ir": "2.07 to 2.49", "H–Ir": "1.82"}, "to_the_nearest_other_copy_Å": "2.67 to 3.21", "mean_bader_charge_e": -0.14, "work_function_eV": 4.74, "largest_move_of_a_slab_atom_Å": 0.19, "the_last_copy_is_bonded": "C to 1 Ir", "the_last_copy's_wavenumbers_cm-1": "316 335 368 455 737 828 1214 1414 1439 2971 3103 3159", "structure_Å": "C 1.11 5.86 2.02; C 7.63 9.17 2.01; C 8.65 3.59 1.36; C 6.01 5.75 1.36; C 0.06 8.70 0.72; C 5.74 2.72 1.68; C 3.76 7.53 1.30; C 0.29 1.74 1.31; C 7.10 -0.04 2.18; C 2.78 3.50 2.18; C 4.06 0.66 1.89; C 8.83 6.50 2.30"}}, {"copies": 15, "per_nm²": 13.7, "mean_of_all_copies_eV": {"rev-vdW-DF2": -1.48, "r²SCAN+rVV10": -1.42, "optB88-vdW": -1.42, "RPBE": -0.73}, "in_rev-vdW-DF2": {"copies_by_their_bonds": {"C to 1 Ir": 10, "C to 2 Ir; H to 1 Ir": 4, "C to 1 Ir; H to 1 Ir": 1}, "bonds_to_the_slab_Å": {"C–Ir": "2.04 to 2.44", "H–Ir": "1.76 to 1.89"}, "to_the_nearest_other_copy_Å": "2.56 to 3.01", "mean_bader_charge_e": -0.15, "work_function_eV": 4.57, "largest_move_of_a_slab_atom_Å": 1.63, "the_last_copy_is_bonded": "C to 2 Ir; H to 1 Ir", "the_last_copy's_wavenumbers_cm-1": "308 340 423 533 740 824 1171 1334 1523 2116 3052 3164", "structure_Å": "C 7.53 9.22 2.13; C 2.59 2.77 2.26; C 7.90 1.00 0.35; C 8.64 4.04 1.52; C -0.26 9.56 0.57; C 4.51 0.59 2.01; C 5.19 10.49 3.23; C 1.19 5.40 2.22; C -1.20 6.97 2.22; C 3.97 5.03 0.61; C 5.82 2.77 1.69; C 4.15 8.10 2.92; C 6.34 6.12 1.52; C 0.01 1.92 1.38; C 1.99 7.61 0.60"}}], "denser_layers": "With 16 copies DFT's relaxations left no such layer: a copy broke up (3 starts). Beyond 12 in the cell further copies are unbound against CH3(g) in every method, so those rows are forced packings. A real layer may saturate well before that, or take up more by rebuilding the face further.", "lower_structures": ["In rev-vdW-DF2, with 15 in the cell, a start in which two copies came within bonding distance ended 3.40 eV a cell lower, so that layer is at best metastable."], "whether_the_methods_agree_on_further_copies": {"margin_eV": 0.05, "on_each_member's_sign": {"agree": 6, "disagree": 2}, "on_each_pair's_order": {"agree": 27, "disagree": 0, "too_close_to_tell": 1}}, "doubts": ["Some of these results are doubtful; see the notes after them."], "notes_on_the_results": {"doubts": ["With 15 in the cell, atoms of the slab move by up to 1.6 Å, which the listed structures don't show. So those energies include a lifting of atoms or a rebuilding of the face, which wasn't searched for itself. They can lie several eV a cell above the lowest, so no further copy's energy is listed between such a row and the next."]}, "run_times": ["a search for a fragment's layers with the learned potential PET-MAD (136 atoms): 8,563 s on 16 vCPUs (AMD EPYC).", "anneals by molecular dynamics, and relaxations with a learned potential, and not DFT, 10 runs (76 to 136 atoms): 110 to 151 s each on one shared H100.", "relaxations with a learned potential, and not DFT, 10 runs (76 to 136 atoms): 1 to 2 s each on one shared H100.", "rev-vdW-DF2 relaxation of a slab in our DFT code, 39 runs (72 to 136 atoms): 37 to 936 s each on 16 vCPUs (AMD EPYC, Intel Xeon).", "rev-vdW-DF2 single point on a slab in our DFT code, with a search for lower electronic states, 11 runs (72 to 132 atoms): 23 to 552 s each on 16 vCPUs (AMD EPYC).", "r²SCAN+rVV10 single point on a slab in our DFT code, with a search for lower electronic states, 10 runs (72 to 132 atoms): 120 to 278 s each on 16 vCPUs (AMD EPYC, Intel Xeon).", "optB88-vdW single point on a slab in our DFT code, with a search for lower electronic states, 10 runs (72 to 132 atoms): 48 to 91 s each on 16 vCPUs (AMD EPYC).", "RPBE single point on a slab in our DFT code, with a search for lower electronic states, 10 runs (72 to 132 atoms): 37 to 74 s each on 16 vCPUs (AMD EPYC).", "rev-vdW-DF2 force constants of an adsorbate by finite differences in our DFT code, 9 runs (76 to 132 atoms): 383 to 811 s each on 16 vCPUs (AMD EPYC)."]}